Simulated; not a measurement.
{"formula": "Fe2SbI8", "space_group": "Cm", "property": "altermagnetism and spin splitting", "method": {"name": "r²SCAN+U+rVV10 (U = 2.5 eV on Fe)", "program": "dft", "known_error": "Its classing of a given order agreed with a second analysis for all 137 antiferromagnets in our tests, so it is as sure as the calculated order and structure."}, "notes": ["The values leave out spin–orbit coupling.", "The remaining notes are on the crystal's structure and ground state.", "In our tests on five chlorides and bromides, the gap in r²SCAN with a U was up to 1.5 eV too narrow.", "With spin–orbit coupling a gap in r²SCAN+U+rVV10 is usually too narrow, so it needn't be nearer the real one than the gap without.", "r²SCAN+U+rVV10 can choose the wrong magnetic order, or give one to a crystal that really has none.", "With a U, an order of the d orbitals can distort a crystal far more than it really does."], "caution": "The crystal's structure or ground state is in some doubt; see the notes after the results.", "structure": {"cell": {"a": 14.837, "b": 8.506, "c": 6.97, "beta": 92.56}, "sites": [["Fe", "2a", 0, 0, 0], ["Fe", "2a", 0.3563, 0, 0.2272], ["Sb", "2a", 0.1747, 0, 0.6205], ["I", "2a", 0.0042, 0, 0.3832], ["I", "2a", 0.3606, 0, 0.8584], ["I", "2a", 0.5188, 0, 0.3436], ["I", "2a", 0.837, 0, 0.8704], ["I", "4b", 0.0989, 0.2417, 0.865], ["I", "4b", 0.2694, 0.2411, 0.3538]], "relaxed_in": "r²SCAN+U+rVV10 (U = 2.5 eV on Fe)", "starting_structure": "a calculated one from the Open Quantum Materials Database"}, "values": {"is_altermagnet": false, "largest_spin_moment_within_a_sphere_μB": 3.8}, "ground_state": {"method": "r²SCAN+U+rVV10", "program": "dft", "energy_above_hull_meV_per_atom": 82, "magnetic_order": "antiferromagnetic"}, "notes_on_the_results": {"notes": ["In the calculated order, spins are opposed in all of the Fe1–Fe2 pairs at 5.04 Å and in none at 5.45 Å. An element's sites are numbered as they come in the structure. The real crystal's pattern can be another.", "It isn't an altermagnet, since a translation takes one spin's atoms to the other's, which makes the two spins' bands the same at every k-point. None of the orders that were searched is one.", "The remaining notes are on the crystal's structure and ground state.", "The crystal's relaxation began in space group C2/m with 11 atoms in the primitive cell, and didn't keep that symmetry.", "The ground state's band edges weren't searched for again with spin–orbit coupling, so its gap with that may be too wide."]}}